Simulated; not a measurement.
{"formula": "Mg4IrIn", "space_group": "C2/c", "property": "magnetic ground state among collinear orders", "method": {"name": "r²SCAN", "program": "dft", "known_error": "On metals with no moment on V to Ni or in an f shell in our tests, it told rightly whether a magnet has a net moment or is an antiferromagnet in 4 of 7, gave moments to 7 of 18 that have no magnetic order, and made weak magnets' moments several times too large. Its competing phases and elements may have used any of our builds. Put on one zero, their energies agreed within 0.13 meV per atom in nine of ten, but about one magnetic run in fifty ended in another state."}, "notes": ["The moments are spins alone, and a site's is that within a sphere whose radius is about 0.4 of its atom's shortest bond.", "The values with spin–orbit coupling rest on a further run, with no atom moved and the spins started along c. All the others leave it out.", "r²SCAN can give a metal moments that are too large, or that the real one lacks, and can choose the wrong order."], "caution": "Some of these results are doubtful; see the notes after them.", "values": {"magnetic_order": "antiferromagnetic", "kind_of_order_is_decided_in_this_method": true, "net_moment_μB_per_formula_unit": 0.0, "site_moments_μB": {"Ir": [0.43, -0.43]}, "with_spin_orbit": {"sizes_of_spin_moments_μB": {"Ir": 0.0}}, "without_it_on_the_same_k_points": {"sizes_of_spin_moments_μB": {"Ir": 0.44}}, "list_of_orders": [{"order": "the ground state's order (spins opposed in half of the Ir–Ir pairs at 7.39 Å)", "energy_meV_per_magnetic_atom": -3.4}, {"order": "spins opposed in all of the Ir–Ir pairs at 7.39 Å", "energy_meV_per_magnetic_atom": -1.6}, {"order": "parallel spins", "energy_meV_per_magnetic_atom": 0}, {"order": "no moments", "energy_meV_per_magnetic_atom": 28}]}, "structure": {"cell": {"a": 8.149, "b": 12.458, "c": 5.348, "beta": 109.53}, "sites": [["Mg", "8f", 0.1144, 0.1722, 0.0606], ["Mg", "8f", 0.2175, 0.4237, 0.354], ["Ir", "4e", 0, 0.0021, 0.25], ["In", "4e", 0, 0.6288, 0.25]], "relaxed_in": "r²SCAN", "starting_structure": "a calculated one from the Alexandria database"}, "ground_state": {"method": "r²SCAN", "program": "dft", "energy_above_hull_meV_per_atom": 70}, "notes_on_the_results": {"notes": ["By their coarse meshes of k-points, the list's energies can be several meV off.", "Spins are parallel out to 5.35 Å, and opposed in half of the Ir–Ir pairs at 7.39 Å and in half at 7.44 Å. The spins form alternating (110) layers, 6.5 Å apart.", "This is the lowest state found from 11 collinear starts. The list's distances and energies, per Ir, are from rougher runs with fewer k-points, on the structure relaxed from parallel spins. With the full k-points, and relaxed only where that promised a gain, this state lies 5.1 meV per Ir below parallel spins. Relaxing this order promised next to no gain, so its structure is the one to which the parallel start relaxed.", "Spin–orbit coupling takes the ground state's density of states at the Fermi level from 0.35 to 0.42 per eV per atom.", "The moments vanish in a run with spin–orbit coupling, so the magnetic order that is given may exist only without it."]}}